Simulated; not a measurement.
{"what": "the F 1s, Ga 2p, Zn 2p and O 1s XPS lines at a defect", "defect": "a vacancy of O", "passivant": "F", "place": "3.2 Å into the amorphous InGaZnO₄ from interface 1, amorphous InGaZnO₄ under amorphous SiO₂", "stack": "amorphous SiO₂ on amorphous InGaZnO₄ (model 2)", "model": "The clean cell has 245 atoms and is 11.0 × 11.0 Å in the plane. It repeats 14 Å of amorphous InGaZnO₄ and 13 Å of amorphous SiO₂, with no vacuum. The periodic stack has 14 Å of amorphous InGaZnO₄ and 13 Å of amorphous SiO₂, with two abrupt interfaces and no hydrogen. Both glasses were melted and quenched together, with walls to keep their cations from mixing, on the learned potential NEP89, and then annealed on the learned potential PET-MAD, while a restraint kept the layers from polarising along the normal. This one was chosen from 8 that r²SCAN relaxed, by their energies, gaps, built-in fields and odd coordinations. r²SCAN aged it by keeping whichever of 280 local disturbances lowered it, and relaxed its atoms and its period at a fixed area. It is one model of many possible local structures.", "method": "XPS binding energies by ΔSCF in VASP 6.6.1, with plane waves to 420 eV and PAW potentials, in the screened hybrid HSE06, the meta-GGA r²SCAN and the GGA PBEsol, each self-consistent. A binding energy is the total energy with one core electron taken from one atom, less the ground state's, with the atoms held. The valence electrons relax about the hole. The hole is spherical and has no spin, and the other core electrons are frozen, so there are no multiplets, spin–orbit splittings, satellites or widths. The structures were relaxed beforehand in our DFT code's HSE06. The runs have the one k-point (¼, ¼, ¼). The electron leaves the cell, and the hole's periodic images are removed by this study's own solution of Komsa and Pasquarello's model, with the layers' calculated optical permittivities. That leaves a lone hole at its nearest interface, with the thick layer on each side going on for ever, and with any layer of under 8.5 Å between them as it is. No layer has free carriers. The defect has the lowest form that a search found near its site, from starts that were built by rule or proposed by learned potentials. It's named as it was built, and its bonds show what it became. Only a few of the added and near atoms have a hole. Most near ones were picked for a bond to an added atom or for the largest change of their potential in our DFT code, so they aren't typical. Each charge has the spin that a search for lower electronic states found in our DFT code, and keeps it with the hole. Of the charges that stayed at the defect, those given are up to three that HSE06 has lowest as the Fermi level crosses the upper half of the gap of amorphous InGaZnO₄, with the one at its top, and the neutral one of a bare O vacancy. None under −4 was tried, and those over +4 only for some impurities and added protons. The defect's own images are removed by that model too, with static permittivities, and its cell is lined up with the clean stack at the far atoms. The PAW files are F, Ga_d, In_d, O, Si_GW and Zn. VASP's warning from BRMIX comes once, as a charged cell's run starts from neutral atoms' densities, and is harmless there. Where mixing didn't settle, a run went on by direct minimisation, and any error from FEXCP is that first try's.", "known_errors": "Against measurements, this study's HSE06 values (r²SCAN's at metals) were off on average by 0.32 eV (28.4%) in 55 shifts of atoms at interfaces or defects (with the right sign in 50 of the 51 of 0.3 eV or more), 0.33 eV (12.1%) in 16 shifts between layers (with the right sign in 16 of the 16 of 0.3 eV or more) and 0.42 eV (42% of a typical shift of 1 eV) in 38 lines counted from another element's or from a metal's Fermi level. Our marks are 25% with nine right signs in ten for each of the first two groups, and 0.5 eV for the third. By those, the first misses. Without GeO₂'s values, whose miss led us to change Ge's PAW file, the first group was 0.29 eV (26.6%) off, and the first misses. 49 more measured values have no calculated one. A measured peak's assignment to a bonding is itself often inferred, and some were measured on another shell, as Ga's and Ge's 3d. Of the shifts in the first two groups, Ga's 6 were 0.39 eV (55%) off, too small; O's 12 were 0.50 eV (32.1%) off. As a test of the frozen core, HSE06's shifts between gas molecules were set against all-electron ΔSCF in PySCF: F 1s was, on average over 9 shifts, 0.05 eV (3%) off, mostly too large; Ga 2p was, on average over 2 shifts, 0.08 eV (5%) too large; Zn 2p was, on average over 2 shifts, 0.07 eV (5%) too small; O 1s was, on average over 15 shifts, 0.02 eV (1%) off. In r²SCAN, a cell of twice the area moved six shifts in three clean stacks by up to 0.04 eV (4% of a shift of 1 eV), and a 4 × 4 mesh of k-points by up to 0.01. A shift between two layers includes this model's interface dipole. Its error can only be judged from the band offsets, which have the functional's own error too. In our DFT code's HSE06 its barrier for holes from amorphous InGaZnO₄ into amorphous SiO₂, as a mean over its interfaces, is 0.48 eV (30%) under one laboratory's measurement. Over this study's defects the size checks average 0.02, 0.03 and 0.07 eV at charges 0, ±1 and ±2 (about 9, 3 and 6% of the initial-state changes), though far-reaching forms have none. At ±3 and ±4, where few have one, the correction for the defect's images averages 0.4 eV (25%). No higher charge has one, so those are the least sure. ", "notes": ["With the defect in charge +1, the vacancy has moved or spread from the site that is named; O120 lies 2.4 Å from its own site in the clean stack; F246 lies 1.5 Å from the site of O131, on which it was put; 14 bonds beyond the defect's own atoms have formed or broken, so the changes include a rearrangement of the stack."], "conventions": "A shift is positive where the binding energy is higher, and counts from a layer's mean line in the clean stack: Ga 2p, Zn 2p and O 1s from that of the amorphous InGaZnO₄. A mean line is that of the layer's regular inner atoms, with their mean initial state and the mean screening of up to three of them. A shift's initial-state part is that of the core's Kohn–Sham level in the ground state, and its final-state part is the rest, which comes from how the hole is screened. Each binding energy is calculated as a difference from the same line in a gas, and put on an absolute scale by the measured F 1s at 694.23 eV in HF (as given in Huang, J. Chem. Theory Comput., 20, 7990, 2024), Zn 2p₃/₂ at 1029.1 eV in Zn (as given in J. Chem. Phys., 68, 696, 1978) and O 1s at 539.9 eV in H₂O (as given in Huang, J. Chem. Theory Comput., 20, 7990, 2024). A shift uses no measured value. The valence edge of amorphous InGaZnO₄ is its bulk's, at the layer's middle in the clean stack, in each functional's own bands, and a crystal's includes spin–orbit coupling. Its distance from this cell's last filled level is our DFT code's, with r²SCAN's for PBEsol. A measurement from the Fermi level is higher by that level's height over the edge. An IAO charge is an atom's charge in our DFT code's intrinsic atomic orbitals, in HSE06, without the hole. Atoms keep their numbers in the clean stack. A depth counts from the plane that divides two layers, which an interface's own atoms can lie on either side of. Interface 1 is amorphous InGaZnO₄ under amorphous SiO₂. Interface 2 is amorphous InGaZnO₄ over amorphous SiO₂. Added atoms follow the last. A change is an atom's binding energy with the defect, less its own in the clean stack. Places in Å count from the defect's centre, with z across the layers. In the model of the images the defect is three Gaussian charges of either sign, at that centre and 4 Å above and below it, which add up to its own and are fitted to the far atoms' levels.", "mean_lines_of_the_clean_stack": [{"line": "Ga 2p", "layer": "amorphous InGaZnO₄", "inner_atoms": 17, "of_which_a_hole_counts_in_the_mean": 3, "shift_eV": "the zero", "Ga 2p binding energy from the valence edge of amorphous InGaZnO₄, less that of gaseous GaCl₃ from the vacuum, eV": {"HSE06": -11.16, "r²SCAN": -10.4, "PBEsol": -10.15}, "standard_deviation_of_their_initial_state_shifts_in_PBEsol_eV": 0.17, "slope_of_the_layer's_initial_state_shifts_along_z_in_PBEsol_eV_per_nm": -0.07, "part of the line that is screening by the other layers, in the continuum model, eV": 0.05}, {"line": "Zn 2p", "layer": "amorphous InGaZnO₄", "inner_atoms": 10, "of_which_a_hole_counts_in_the_mean": 3, "shift_eV": "the zero", "Zn 2p₃/₂ binding energy from the valence edge of amorphous InGaZnO₄, eV": {"HSE06": 1018.98, "r²SCAN": 1019.67, "PBEsol": 1019.78}, "standard_deviation_of_their_initial_state_shifts_in_PBEsol_eV": 0.25, "slope_of_the_layer's_initial_state_shifts_along_z_in_PBEsol_eV_per_nm": -0.07, "part of the line that is screening by the other layers, in the continuum model, eV": 0.05}, {"line": "O 1s", "layer": "amorphous InGaZnO₄", "inner_atoms": 46, "of_which_a_hole_counts_in_the_mean": 3, "shift_eV": "the zero", "O 1s binding energy from the valence edge of amorphous InGaZnO₄, eV": {"HSE06": 527.93, "r²SCAN": 528.75, "PBEsol": 529.07}, "standard_deviation_of_their_initial_state_shifts_in_PBEsol_eV": 0.33, "slope_of_the_layer's_initial_state_shifts_along_z_in_PBEsol_eV_per_nm": -0.07, "part of the line that is screening by the other layers, in the continuum model, eV": 0.04}, {"line": "O 1s", "layer": "amorphous SiO₂", "inner_atoms": 34, "of_which_a_hole_counts_in_the_mean": 3, "shift_eV": {"HSE06": 1.82, "r²SCAN": 1.83, "PBEsol": 1.73}, "O 1s binding energy from the valence edge of amorphous InGaZnO₄, eV": {"HSE06": 529.75, "r²SCAN": 530.58, "PBEsol": 530.8}, "standard_deviation_of_their_initial_state_shifts_in_PBEsol_eV": 0.21, "slope_of_the_layer's_initial_state_shifts_along_z_in_PBEsol_eV_per_nm": -0.48, "part of the line that is screening by the other layers, in the continuum model, eV": -0.09}], "the_same_atoms_in_the_clean_stack": [{"atom": "Ga20", "place": "3.5 Å into the amorphous InGaZnO₄ from interface 1", "bonds_angstrom": {"O111": 1.815, "O221": 1.829, "O75": 1.829, "O131": 1.867}, "iao_charge": 1.05, "Ga 2p shift, eV": {"HSE06": -0.17, "r²SCAN": -0.15, "PBEsol": -0.14}, "parts_of_PBEsol's_shift_eV": {"initial_state": -0.16, "final_state": 0.02}}, {"atom": "Zn56", "place": "2.1 Å into the amorphous InGaZnO₄ from interface 1", "bonds_angstrom": {"O76": 1.887, "O131": 1.991, "O233": 2.109, "O86": 2.112}, "iao_charge": 1.52, "Zn 2p shift, eV": {"HSE06": 0.52, "r²SCAN": 0.49, "PBEsol": 0.46}, "parts_of_PBEsol's_shift_eV": {"initial_state": 0.33, "final_state": 0.13}}, {"atom": "O120", "place": "0.6 Å into the amorphous InGaZnO₄ from interface 1", "bonds_angstrom": {"Ga6": 1.841, "In28": 2.045, "In36": 2.151}, "bond_angles_degrees": [98, 114, 137], "iao_charge": -0.84, "O 1s shift, eV": {"HSE06": 0.06, "r²SCAN": 0.02, "PBEsol": 0.02}, "parts_of_PBEsol's_shift_eV": {"initial_state": -0.23, "final_state": 0.25}}], "with_the_defect": [{"charge": "+1", "net_spin_moment_mu_B": 0, "Fermi levels at which our DFT code's HSE06 has it lowest of the charges that stayed at the defect, in eV over the valence edge of amorphous InGaZnO₄ where that layer comes nearest, in a gap of 2.62 eV": [0.0, 2.62], "place": "4.0 Å into the amorphous InGaZnO₄ from interface 1", "new_bonds_angstrom": {"Ga6–F246": 1.85, "Ga17–O215": 2.02, "Ga20–O120": 1.89, "In24–O212": 2.4, "In28–O134": 2.43, "In29–O98": 2.36, "In40–O78": 2.31, "Zn55–O80": 2.15, "Zn56–O120": 2.04, "Zn59–O77": 1.98}, "broken_bonds_angstrom": {"Ga12–O80": 2.8, "Ga17–O113": 3.1, "In24–O77": 3.35, "In28–O120": 4.22, "Zn59–O86": 3.04}, "atoms_with_a_hole": [{"atom": "F246", "which": "added", "place": "4.0 Å into the amorphous InGaZnO₄ from interface 1", "bonds_angstrom": {"Ga6": 1.847}, "iao_charge": -0.55, "F 1s binding energy from the valence edge of amorphous InGaZnO₄, eV": {"HSE06": 682.45, "r²SCAN": 683.31, "PBEsol": 683.41}}, {"atom": "Ga20", "which": "3.4 Å from the defect's centre", "place": "3.4 Å into the amorphous InGaZnO₄ from interface 1", "bonds_angstrom": {"O111": 1.801, "O75": 1.821, "O221": 1.84, "O120": 1.888}, "iao_charge": 1.09, "Ga 2p shift, eV": {"HSE06": 0.32, "r²SCAN": 0.31, "PBEsol": 0.3}, "parts_of_PBEsol's_shift_eV": {"initial_state": 0.29, "final_state": 0.01}, "change_eV": {"HSE06": 0.49, "r²SCAN": 0.46, "PBEsol": 0.44}, "parts_of_PBEsol's_change_eV": {"initial_state": 0.45, "final_state": -0.01}}, {"atom": "Zn56", "which": "3.2 Å from the defect's centre", "place": "1.8 Å into the amorphous InGaZnO₄ from interface 1", "bonds_angstrom": {"O76": 1.897, "O86": 1.974, "O120": 2.038, "O233": 2.092}, "iao_charge": 1.53, "Zn 2p shift, eV": {"HSE06": 0.64, "r²SCAN": 0.6, "PBEsol": 0.59}, "parts_of_PBEsol's_shift_eV": {"initial_state": 0.43, "final_state": 0.16}, "change_eV": {"HSE06": 0.11, "r²SCAN": 0.11, "PBEsol": 0.13}, "parts_of_PBEsol's_change_eV": {"initial_state": 0.1, "final_state": 0.03}}, {"atom": "O120", "which": "2.6 Å from the defect's centre", "place": "2.2 Å into the amorphous InGaZnO₄ from interface 1", "bonds_angstrom": {"Ga6": 1.883, "Ga20": 1.888, "Zn56": 2.038, "In36": 2.208}, "iao_charge": -0.9, "O 1s shift, eV": {"HSE06": 1.23, "r²SCAN": 1.18, "PBEsol": 1.14}, "parts_of_PBEsol's_shift_eV": {"initial_state": 0.87, "final_state": 0.27}, "change_eV": {"HSE06": 1.18, "r²SCAN": 1.15, "PBEsol": 1.13}, "parts_of_PBEsol's_change_eV": {"initial_state": 1.1, "final_state": 0.03}}], "near_atoms_angstrom": {"F246": [0.0, 0.0, 0.0], "Ga6": [0.85, -0.9, 1.37], "Zn59": [-1.74, -0.08, -1.62], "Ga15": [1.28, 1.07, -1.71], "O120": [-0.8, -1.72, 1.77], "O89": [1.23, -0.74, -2.2], "O202": [2.47, 0.95, -0.16], "O119": [-0.51, 1.36, -2.24], "O77": [-2.39, 1.39, -0.46], "O113": [1.16, 0.38, 2.58], "Zn48": [1.59, -2.34, -1.16], "O126": [1.88, -2.28, 0.91], "Ga11": [-1.19, 2.74, -0.93], "O191": [0.68, 3.02, -0.56], "Zn56": [-2.29, -0.39, 2.17], "Ga20": [-1.07, -3.18, 0.61], "O76": [-1.86, 1.42, 2.53]}, "PBEsol's initial-state changes of the near atoms' lines, with no hole, eV": {"Ga6 2p": 0.48, "Zn59 2p": -0.1, "Ga15 2p": 0.24, "O120 1s": 1.1, "O89 1s": 0.14, "O202 1s": 0.56, "O119 1s": -0.21, "O77 1s": 0.32, "O113 1s": 0.34, "Zn48 2p": 0.41, "O126 1s": 0.4, "Ga11 2p": 0.28, "O191 1s": -0.02, "Zn56 2p": 0.1, "Ga20 2p": 0.45, "O76 1s": 0.36}}], "agreement_of_the_functionals_on_the_changes": {"margin": 0.1, "all methods": {"on_each_atom's_sign": {"agree": 3, "disagree": 0}, "on_each_pair's_order": {"agree": 3, "disagree": 0}}, "r²SCAN against HSE06": {"on_each_atom's_sign": {"agree": 3, "disagree": 0}, "on_each_pair's_order": {"agree": 3, "disagree": 0}, "mean_difference": -0.02, "mean_absolute_difference_as_percent_of_the_mean_size": 3.4, "mean_absolute_difference_in_changes_between_atoms_as_percent_of_their_mean_size": 2.8}, "PBEsol against HSE06": {"on_each_atom's_sign": {"agree": 3, "disagree": 0}, "on_each_pair's_order": {"agree": 3, "disagree": 0}, "mean_difference": -0.0267, "mean_absolute_difference_as_percent_of_the_mean_size": 6.7, "mean_absolute_difference_in_changes_between_atoms_as_percent_of_their_mean_size": 6.5}}, "median minutes for one hole on 32 CPUs, with each functional starting from the last one's orbitals": {"PBEsol": 6.5, "r²SCAN": 6.2, "HSE06": 63.0}, "run_times": ["single points of the ground state in VASP, in PBEsol, then r²SCAN, then HSE06, 2 runs (245 atoms): 4,484 to 4,567 s each on 32 vCPUs (AMD EPYC).", "single points with a core hole in VASP, in PBEsol, then r²SCAN, then HSE06, 19 runs (245 atoms): 3,062 to 5,471 s each on 32 vCPUs (AMD EPYC, Intel Xeon)."]}